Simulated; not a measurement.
{"formula": "ZrTaC", "space_group": "Pmmn", "property": "relaxed structure and formation energy", "method": {"name": "r²SCAN", "program": "dft", "known_error": "On alloys and other crystals with few anions or none in our tests, it missed measured formation enthalpies by 0.05 eV per atom and volumes by 1.5% on average. Its competing phases and elements may have used any of our builds. Put on one zero, their energies agreed within 0.13 meV per atom in nine of ten, but about one magnetic run in fifty ended in another state."}, "notes": ["A learned potential took the relaxation's first steps, and DFT finished it. No distortion of lower symmetry was looked for, except any that an order of spins or orbitals brings, so the crystal may be unstable against one.", "The values with spin–orbit coupling rest on a further run, with no atom moved. All the others leave it out.", "The hull is built from a list of measured and predicted phases of these elements, in the same method. Most of those were relaxed by a learned potential and then loosely by DFT, which in a few left the potential's cell as it was.", "In our tests the cohesive energies of 22 transition metals missed by 0.4 eV per atom on average, and a compound carries its elements' errors in proportion.", "The states at the Fermi level are averaged over about 0.1 eV.", "The formation energy is relative to ω-Zr (lower in r²SCAN than its usual form), bcc Ta and graphite.", "Our list of phases has no other structure of this formula, so none was compared."], "values": {"formation_energy_eV_per_atom": -0.613, "energy_above_hull_meV_per_atom": 113, "cohesive_energy_eV_per_atom": 7.7, "band_gap_eV": 0.0, "states_at_fermi_level_per_eV_per_atom": 0.48, "unenhanced_sommerfeld_coefficient_mJ_per_K2_per_mol_of_atoms": 1.14, "density_g_per_cm3": 10.07, "volume_Å3_per_atom": 15.61, "magnetic_order": "none", "formation_energy_with_spin_orbit_eV_per_atom": -0.614, "band_gap_with_spin_orbit_eV": 0.0, "states_at_fermi_level_with_spin_orbit_per_eV_per_atom": 0.49, "dimensions_of_bonding": 3, "is_polar": false, "nearest_neighbours_Å": {"Ta–C": 2.17, "Zr–C": 2.29}, "neighbours": {"Zr": "2 C at 2.29 Å (91° apart), 6 Ta (1 at 3.08, 4 at 3.22 and 1 at 3.53 Å) and 6 Zr (4 at 3.26 and 2 at 3.27 Å)", "Ta": "4 C (2 at 2.17 and 2 at 2.20 Å), 6 Ta (4 at 3.03 and 2 at 3.27 Å) and 6 Zr (1 at 3.08, 4 at 3.22 and 1 at 3.53 Å)", "C": "4 Ta (2 at 2.17 and 2 at 2.20 Å) and 2 Zr at 2.29 Å [CTa₄Zr₂ octahedron, angles 87 to 96°]"}, "lowest_mixture_of_other_formulas": [{"formula": "Zr3C2", "space_group": "Fddd", "share_of_atoms": 0.556, "formation_energy_eV_per_atom": -0.885, "structure_is_from": "OQMD"}, {"formula": "Ta2C", "space_group": "P-3m1", "share_of_atoms": 0.333, "formation_energy_eV_per_atom": -0.698, "structure_is_from": "the Materials Project"}, {"formula": "Ta", "space_group": "P-42_1m", "share_of_atoms": 0.111, "formation_energy_eV_per_atom": -0.01, "lies_below_the_elements_reference": true, "structure_is_from": "the Materials Project"}], "energy_above_that_mixture_meV_per_atom": 113}, "structure": {"origin_choice": 2, "cell": {"a": 3.267, "b": 4.339, "c": 6.608}, "sites": [["Zr", "2a", 0.25, 0.25, 0.1359], ["Ta", "2a", 0.25, 0.25, 0.6019], ["C", "2b", 0.25, 0.75, 0.621]], "relaxed_in": "r²SCAN", "before_relaxation": {"source": "a calculated one from the Alexandria database", "space_group": "Pmmn", "origin_choice": 2, "cell": {"a": 3.271, "b": 4.368, "c": 6.607}, "sites": [["Zr", "2a", 0.25, 0.25, 0.1338], ["Ta", "2a", 0.25, 0.25, 0.6028], ["C", "2b", 0.25, 0.75, 0.6213]]}}, "notes_on_the_results": {"notes": ["Through its 4 C, Ta shares edges with 4 Ta, and corners with 4 Ta (Ta–C–Ta 96 to 173°). That count leaves out Zr.", "No lower state came from starting with parallel or opposed spins."]}, "run_times": {"relaxation_and_ground_state": ["The learned potential PET-MAD, first guess at the structure, which DFT may not use (6 atoms): 10 s on 4 vCPUs (Intel Xeon).", "r²SCAN single point, 11 runs: from 7 s (6 atoms, 360 k-points, light settings) to 31 s (12 atoms, 168 k-points, spin-polarised, light settings) on 4 vCPUs, summing to 2.5 min.", "r²SCAN single point, 2 runs (12 atoms, spin-polarised, light settings): 9 s (192 k-points) and 18 s (180 k-points) on 16 vCPUs.", "r²SCAN relaxation (6 atoms, 384 k-points, 7 steps): 18 s on 4 vCPUs (AMD EPYC).", "r²SCAN relaxation (6 atoms, 972 k-points, 3 steps): 9 s on 16 vCPUs (AMD EPYC).", "r²SCAN single point with band energies (6 atoms, 480 k-points, bands at 390 k-points): 6 s on 16 vCPUs (AMD EPYC).", "r²SCAN single point with density of states (6 atoms, 315 k-points, 2,520-point k-mesh for the density of states): 10 s on 4 vCPUs (AMD EPYC).", "r²SCAN+SOC single point with density of states (6 atoms, 315 k-points, 2,520-point k-mesh for the density of states): 18 s on 16 vCPUs (AMD EPYC).", "Together these used 29 vCPU-minutes."]}}